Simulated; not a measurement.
{"formula": "Fe6NiPt", "space_group": "Cmmm", "property": "magnetic moments under pressure", "method": {"name": "r²SCAN, from cells of slightly less and more volume with the shape and atoms relaxed, at 0 K", "program": "dft", "known_error": "In our tests of r²SCAN on three strongly magnetic metals, the net moment's fall with pressure was within 12% of the measured one in two of them, but three times too small in YFe₂, and in 29 crystals whose d ln m/d ln V was 1 or more, another meta-GGA found no magnetic order in half, and typically differed by a factor of two in the rest."}, "notes": ["The values leave out spin–orbit coupling.", "The remaining notes are on the crystal's structure and ground state.", "r²SCAN puts the magnetic metals Cr, Fe and Co too low in energy beside many of their compounds, so one that has been made can seem unstable, most of all where that element is among its competing phases.", "r²SCAN can give a metal moments that are too large, or that the real one lacks, and can choose the wrong order."], "structure": {"cell": {"a": 5.998, "b": 8.136, "c": 4.044}, "sites": [["Fe", "4e", 0.25, 0.25, 0], ["Fe", "4h", 0.2369, 0, 0.5], ["Fe", "4j", 0, 0.2495, 0.5], ["Ni", "2a", 0, 0, 0], ["Pt", "2b", 0.5, 0, 0]], "relaxed_in": "r²SCAN", "starting_structure": "a calculated one from the Alexandria database"}, "values": {"log_moment_slope_with_log_volume": 0.46, "hydrostatic_bulk_modulus_GPa": 188}, "ground_state": {"method": "r²SCAN", "program": "dft", "energy_above_hull_meV_per_atom": 44, "magnetic_order": "ferromagnetic"}, "notes_on_the_results": {"notes": ["With 2% less and more volume (steps of 0.02 in ln V), and the shape and atoms relaxed, in the same magnetic order, the pressure changes by +3.96 and −3.57 GPa, which is a bulk modulus of 188 GPa. Each 1% of volume changes a by 0.24%, b by 0.38% and c by 0.39%.", "The integral of the spin density's size, which is 2.56 μB per atom, changes by −0.91% when squeezed and by +0.93% when stretched, so d ln m/d ln V is 0.46. The net moment changes by −0.144 and +0.151 μB per formula unit."]}, "run_times": {"this_property": ["r²SCAN relaxation in a fixed cell, 6 runs (8 atoms, 864 k-points, spin-polarised): from 10 s (1 step) to 32 s (3 steps) on 16 vCPUs, summing to 2.0 min."]}}